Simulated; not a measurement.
{"formula": "C14H8N2", "space_group": "C2/c", "property": "band gap", "method": {"name": "HSE06, without phonons or spin–orbit coupling, but for the values that name the coupling", "program": "dft", "known_error": ""}, "notes": ["HSE06's band edges were sought on its k-mesh, at points where the ground state's bands lie at or near their edges, and where its own levels pointed to a narrower gap. So a place that symmetry doesn't fix is usually taken from those bands, and is only rough.", "Coordinates of k are in the reciprocal axes of the conventional cell."], "values": {"band_gap_eV": 3.66, "gap_type": "indirect", "valence_top_at": "Γ", "conduction_bottom_at": "near k = (0, 0.51, 0)", "least_direct_gap_eV": 3.87, "least_direct_gap_at": "zone-boundary point k = (1, 0, 0)", "band_gap_with_spin_orbit_eV": 3.66}, "structure": {"cell": {"a": 15.629, "b": 3.778, "c": 16.527, "beta": 102.43}, "sites": [["C", "8f", 0.03, 0.2583, 0.1099], ["C", "8f", 0.0412, 0.4908, 0.7819], ["C", "8f", 0.0444, 0.396, 0.3641], ["C", "8f", 0.1194, 0.3714, 0.7633], ["C", "8f", 0.1229, 0.4019, 0.424], ["C", "8f", 0.1971, 0.366, 0.8229], ["C", "8f", 0.1992, 0.4801, 0.9032], ["H", "8f", 0.119, 0.2741, 0.7016], ["H", "8f", 0.1222, 0.3107, 0.486], ["H", "8f", 0.2566, 0.2698, 0.8069], ["H", "8f", 0.2603, 0.4747, 0.9487], ["N", "8f", 0.0879, 0.1389, 0.0856]], "relaxed_in": "r²SCAN+rVV10", "starting_structure": "a measured one from the Crystallography Open Database"}, "ground_state": {"method": "r²SCAN+rVV10", "program": "dft", "energy_above_hull_meV_per_atom": 256, "band_gap_eV": 3.0, "magnetic_order": "none"}, "notes_on_the_results": {"notes": ["Spin–orbit coupling doesn't change the gap in r²SCAN on this structure, and so is taken not to change HSE06's.", "The remaining notes are on the crystal's structure and ground state.", "Its volume ends 6% smaller than in the measured structure from which it began. The calculation leaves out thermal and zero-point expansion."]}, "run_times": {"this_property": ["HSE06 single point with band energies (48 atoms, 24 k-points, bands at 4 k-points): 47 s on 16 vCPUs (Intel Xeon).", "r²SCAN single point, 2 runs (48 atoms): 5 s (24 k-points) and 8 s (80 k-points) on 16 vCPUs (Intel Xeon).", "r²SCAN single point with band energies, 2 runs (48 atoms, 24 k-points): 7 s (bands at 18 k-points) and 21 s (bands at 63 k-points) on 16 vCPUs (Intel Xeon).", "r²SCAN+SOC single point with band energies (48 atoms, 24 k-points, with a search for the band edges over many further k-points): 23 s on 16 vCPUs (Intel Xeon).", "Together these used 30 vCPU-minutes.", "Of these, the runs added for a study of the band edges with spin–orbit coupling (methods run: r²SCAN, r²SCAN+SOC) used 17 vCPU-minutes.", "A calculation may also rest on runs that weren't added for it."]}}